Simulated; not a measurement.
{"formula": "LaScPt2Si2", "space_group": "P-3m1", "property": "orbital make-up of the electronic states", "method": {"name": "r²SCAN, with Löwdin's projections of the states", "program": "our DFT code", "known_error": "In our tests on 61 crystals, our DFT code and VASP agreed within 0.05 eV on a centre and 1 point on a share nine times in ten, but another choice of orbitals often changes a share by 10 to 60% of itself, and typically moves a centre by 0.1 eV, or by 0.3 for an early metal's d and 0.7 for a metal's p."}, "notes": ["Our DFT code projects the states on free atoms' orbitals, made orthogonal by Löwdin's method, and our own script averages over energy, so counts and shares are approximate.", "A shell's centre is the mean energy of the middle 80% of its filled states, over all its element's atoms, and its marks are the means around their 10% and 90% points. Its count includes its share of the bonds, so a formally empty shell has one too.", "Energies are from the Fermi level, and states are counted down to −12 eV, or −17 for La 5d, Sc 3d and Si 3p. A shell may have gaps between its marks, so its centre is a mean and needn't be a level. Weight in a distant band can pull a mark far out, and the centre too.", "Densities of states are of both spins, and are converged to about 5%, except beside narrow peaks and in dips. Those at the Fermi level are averaged over about 0.1 eV, so beside a steep edge they take in its tail.", "The rest of the states lies in shells that aren't named, such as most elements' outer s, or in no orbital, as between the atoms. Most metals' empty p shells aren't projected on, so their neighbours' counts and shares take in part of that weight.", "The d shells of La and Sc are wide enough to take in part of the neighbours' states, so their weight in the filled states and at the Fermi level can be too high.", "The f shell of La is empty in the free atom, so its count is mixed in from other states, and its weight in the filled states and at the Fermi level depends much on the projection.", "These states are calculated without spin–orbit coupling, which would split Pt 5d."], "values": {"filled_shells": {"La 5d": {"electrons_per_atom": 2.0, "centre_eV": -2.55, "lower_mark_eV": -6.9, "upper_mark_eV": -0.3}, "La 4f": {"electrons_per_atom": 0.2, "centre_eV": -1.88, "lower_mark_eV": -5.0, "upper_mark_eV": -0.3}, "Sc 3d": {"electrons_per_atom": 1.9, "centre_eV": -2.87, "lower_mark_eV": -7.2, "upper_mark_eV": -0.5}, "Pt 5d": {"electrons_per_atom": 8.9, "centre_eV": -3.97, "lower_mark_eV": -5.6, "upper_mark_eV": -2.2}, "Si 3p": {"electrons_per_atom": 3.0, "centre_eV": -3.29, "lower_mark_eV": -5.9, "upper_mark_eV": -0.6}}, "states_at_the_fermi_level_per_eV_per_atom": 0.34, "mean_states_per_eV_per_atom_in_ranges_from_the_fermi_level": {"−1.5 to 0 eV": 0.53, "−0.3 to 0 eV": 0.39, "0 to 0.3 eV": 0.32, "0 to 1.5 eV": 0.5}, "shares_at_the_fermi_level_percent": {"Si 3p": 28, "La 5d": 27, "Pt 5d": 19, "Sc 3d": 15, "La 4f": 3, "the rest": 7}, "states_at_the_fermi_level_per_eV_per_atom_of_its_element": {"La 5d": 0.55, "La 4f": 0.069, "Sc 3d": 0.31, "Pt 5d": 0.19, "Si 3p": 0.28}}, "structure": {"cell": {"a": 4.298, "c": 7.219}, "sites": [["La", "1a", 0, 0, 0], ["Sc", "1b", 0, 0, 0.5], ["Pt", "2d", "1/3", "2/3", 0.3085], ["Si", "2d", "1/3", "2/3", 0.6999]], "relaxed_in": "r²SCAN", "starting_structure": "a calculated one from the Alexandria database"}, "ground_state": {"method": "r²SCAN", "program": "our DFT code", "energy_above_hull_meV_per_atom": 9, "magnetic_order": "none"}, "notes_on_the_results": {"notes": ["Within 1.5 eV of the Fermi level the density of states, per eV and atom and averaged over about 0.1 eV, is highest (1.00) at +1.05 eV. It stays above half of that from +0.88 to +1.38 eV. Within 1.5 eV of the Fermi level it is lowest (0.32) at +0.15 eV."]}, "run_times": {"this_property": ["Our DFT code, r²SCAN single point with density of states (6 atoms, 500 k-points, 2,916-point k-mesh for the density of states): 12 s on 16 vCPUs (AMD EPYC)."]}}